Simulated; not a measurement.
{"formula": "Hf2WIn", "space_group": "P4/mmm", "property": "electric field gradients and quadrupole couplings", "method": {"name": "r²SCAN", "program": "dft", "known_error": "In our tests on 74 crystals, 83 quadrupole couplings of various elements lay typically 10% from the measured ones, and within 25% four times in five, though small ones can be far off."}, "notes": ["The gradients are for atoms at rest. Vzz is the tensor's principal value of largest size. A coupling is the size of eQVzz/h, for the isotope's tabulated quadrupole moment Q (Stone, IAEA, INDC(NDS)-0833, 2021).", "Spin–orbit coupling is left out, which can move the gradients at and beside Hf, W and In. In our tests it moved some heavy elements' by next to nothing, and Bi's in Bi₂Se₃ by over half.", "We haven't compared a gradient at W with measurement, so the known error doesn't cover it."], "caution": "Some of these results are doubtful; see the notes after them.", "values": {"sites": {"Hf": {"Vzz_1e21_V_per_m2": 4.36, "asymmetry": 0.0, "isotope": "177Hf", "quadrupole_coupling_size_MHz": 355, "highest_NQR_line_MHz": 76.2}, "W": {"Vzz_1e21_V_per_m2": 26.7, "asymmetry": 0.0}, "In": {"Vzz_1e21_V_per_m2": -2.54, "asymmetry": 0.0, "Vzz_axis": "along c (towards a neighbouring W)", "isotope": "115In", "quadrupole_coupling_size_MHz": 47.5, "highest_NQR_line_MHz": 7.91}}}, "structure": {"cell": {"a": 3.449, "c": 6.712}, "sites": [["Hf", "2g", 0, 0, 0.2259], ["W", "1c", 0.5, 0.5, 0], ["In", "1d", 0.5, 0.5, 0.5]], "relaxed_in": "r²SCAN", "starting_structure": "a calculated one from the Alexandria database"}, "ground_state": {"method": "r²SCAN", "program": "dft", "energy_above_hull_meV_per_atom": 32, "magnetic_order": "none"}, "notes_on_the_results": {"notes": ["By Löwdin's projections, In's p orbital along the axis of Vzz holds 0.90 electrons, and the two across it 0.84 each on average. These counts move charge from anions to cations, so they compare only between sites with like neighbours, and to about 0.03 electron. In our tests an imbalance of under 0.2 electron followed the gradient poorly.", "At Hf and W, a coarser mesh of k-points may change the gradient by up to a quarter, or by 0.04 × 10²¹ V/m² where it is small."]}, "run_times": {"this_property": ["r²SCAN single point with electric field gradients (4 atoms, 12,288 k-points): 16 s on 16 vCPUs (AMD EPYC).", "r²SCAN single point with electric field gradients (4 atoms, 5,054 k-points): 30 s on 4 vCPUs (AMD EPYC).", "r²SCAN single point (4 atoms, 2,700 k-points): 27 s on 4 vCPUs (AMD EPYC).", "Together these used 8.1 vCPU-minutes."]}}